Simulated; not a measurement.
{"formula": "YMg2Pd5", "space_group": "I4/mmm", "property": "orbital make-up of the electronic states", "method": {"name": "r²SCAN, with Löwdin's projections of the states", "program": "our DFT code", "known_error": "In our tests on 61 crystals, our DFT code and VASP agreed within 0.05 eV on a centre and 1 point on a share nine times in ten, but another choice of orbitals often changes a share by 10 to 60% of itself, and typically moves a centre by 0.1 eV, or by 0.3 for an early metal's d and 0.7 for a metal's p."}, "notes": ["Our DFT code projects the states on free atoms' orbitals, made orthogonal by Löwdin's method, and our own script averages over energy, so counts and shares are approximate.", "A shell's centre is the mean energy of the middle 80% of its filled states, over all its element's atoms, and its marks are the means around their 10% and 90% points. Its count includes its share of the bonds, so a formally empty shell has one too.", "Energies are from the Fermi level, and states are counted down to −12 eV, or −17 for Y 4d. A shell may have gaps between its marks, so its centre is a mean and needn't be a level. Weight in a distant band can pull a mark far out, and the centre too.", "Densities of states are of both spins, and are converged to about 5%, except beside narrow peaks and in dips. Those at the Fermi level are averaged over about 0.1 eV, so beside a steep edge they take in its tail.", "The d shell of Y is wide enough to take in part of the neighbours' states, so its weight in the filled states and at the Fermi level can be too high."], "caution": "Some of these results are doubtful; see the notes after them.", "structure": {"cell": {"a": 4.199, "c": 14.925}, "sites": [["Y", "2a", 0, 0, 0], ["Mg", "4e", 0, 0, 0.2519], ["Pd", "2b", 0, 0, 0.5], ["Pd", "8g", 0, 0.5, 0.1358]], "relaxed_in": "r²SCAN", "starting_structure": "a calculated one from the Alexandria database"}, "values": {"filled_shells": {"Y 4d": {"electrons_per_atom": 2.0, "centre_eV": -2.9, "lower_mark_eV": -4.6, "upper_mark_eV": -0.5}, "Pd 4d": {"electrons_per_atom": 9.5, "centre_eV": -2.95, "lower_mark_eV": -4.3, "upper_mark_eV": -1.5}}, "states_at_the_fermi_level_per_eV_per_atom": 0.28, "mean_states_per_eV_per_atom_in_ranges_from_the_fermi_level": {"−1.5 to 0 eV": 0.49, "−0.3 to 0 eV": 0.31, "0 to 0.3 eV": 0.3, "0 to 1.5 eV": 0.28}, "shares_at_the_fermi_level_percent": {"Pd 4d": 25, "Y 4d": 19, "the rest": 56}, "states_at_the_fermi_level_per_eV_per_atom_of_its_element": {"Y 4d": 0.44, "Pd 4d": 0.11}}, "ground_state": {"method": "r²SCAN", "program": "our DFT code", "energy_above_hull_meV_per_atom": 24, "magnetic_order": "none"}, "notes_on_the_results": {"notes": ["Within 1.5 eV of the Fermi level the density of states, per eV and atom and averaged over about 0.1 eV, is highest (0.95) at −1.10 eV. Within 1.5 eV of the Fermi level it is lowest (0.18) at −0.55 eV.", "The rest of the states lies in shells that aren't named, such as most elements' outer s, or in no orbital, as between the atoms. At the Fermi level it is so large that the named shells are a poor description. Most metals' empty p shells aren't projected on, so their neighbours' counts and shares take in part of that weight."]}, "run_times": {"this_property": ["Our DFT code, r²SCAN single point with density of states (8 atoms, 9×9×9 k-mesh, 16×16×16 k-mesh for the density of states): 17 s on 16 vCPUs (AMD EPYC)."]}}